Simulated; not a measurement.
{"formula": "Ba3Hf2Se7", "space_group": "Cmmm", "property": "band gap", "method": {"name": "HSE06, without phonons or spin–orbit coupling, but for the values that name the coupling", "program": "dft", "known_error": "In our tests on 27 semiconductors to which it gave under 1 eV, HSE06 missed the measured gap by 0.2 eV on average."}, "notes": ["The change that spin–orbit coupling makes to the gap is from HSE06 made self-consistent with it.", "Coordinates of k are in the reciprocal axes of the conventional cell."], "caution": "The crystal's structure or ground state is in some doubt; see the notes after the results.", "values": {"band_gap_eV": 0.93, "gap_type": "indirect", "valence_top_at": "zone-boundary point k = (0.5, 0.5, 0)", "conduction_bottom_at": "zone-boundary point k = (0, 1, 0)", "least_direct_gap_eV": 1.09, "least_direct_gap_at": "Γ", "band_gap_with_spin_orbit_eV": 0.91, "gap_type_with_spin_orbit": "direct, or nearly so", "least_direct_gap_with_spin_orbit_eV": 0.91}, "structure": {"cell": {"a": 5.245, "b": 26.245, "c": 5.08}, "sites": [["Ba", "2a", 0, 0, 0], ["Ba", "4i", 0, 0.1816, 0], ["Hf", "4j", 0, 0.3968, 0.5], ["Se", "2c", 0.5, 0, 0.5], ["Se", "4i", 0, 0.4008, 0], ["Se", "4j", 0, 0.0956, 0.5], ["Se", "4j", 0, 0.2978, 0.5]], "relaxed_in": "r²SCAN+rVV10", "starting_structure": "a calculated one from the Alexandria database"}, "ground_state": {"method": "r²SCAN+rVV10", "program": "dft", "energy_above_hull_meV_per_atom": 114, "band_gap_eV": 0.57, "band_gap_with_spin_orbit_eV": 0.56, "magnetic_order": "none"}, "notes_on_the_results": {"notes": ["The remaining notes are on the crystal's structure and ground state.", "Another structure of this formula, one from Alexandria in space group I4/mmm, lies 64 meV per atom below the crystal."]}, "run_times": {"this_property": ["HSE06 single point with band energies, 2 runs (12 atoms): 19 s (20 k-points, bands at 3 k-points) and 44 s (50 k-points, bands at 6 k-points) on 16 vCPUs.", "HSE06+SOC single point with band energies (12 atoms, 20 k-points, bands at 3 k-points): 67 s on 32 vCPUs (AMD EPYC).", "Together these used 53 vCPU-minutes."]}}